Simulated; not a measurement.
{"formula": "CoGa2Al6", "space_group": "Immm", "property": "optical response and colour of a metal", "method": {"name": "r²SCAN", "program": "dft", "known_error": "In our tests on 21 metals, its reflectance near 633 nm missed the measured one by 4 percentage points in the median, but by 19 to 28 in copper, TiN and AuAl₂, and in an earlier test by 38 in VN."}, "notes": ["The spectrum is that of independent particles, without local fields or spin–orbit coupling. The free electrons' damping isn't calculated, but taken as 0.1 eV. The transitions between bands are smeared by 0.1 eV, and their lifetimes, which would smooth peaks and dips, are left out.", "A reflectance is a flat surface's at normal incidence, and the colour is that of its mirror reflection in daylight. They and ε are means over polarisations. The film is free-standing and has that mean ε, and the sunlight is AM1.5G. The sphere is far smaller than the wavelength, and a value for a range is a mean over photon energy.", "The lowest plasmon is taken as the first energy at which ε₁ rises through zero with an ε₂ under 2, or under 5 if that zero is sharp. The strongest peak of energy loss can lie far higher. Over 8 eV ε₁ often grazes zero, so the plasmon can be many eV wide, and another zero could have counted. Its energy hasn't been tested against measurement.", "The remaining notes are on the crystal's structure and ground state.", "r²SCAN puts the magnetic metals Cr, Fe and Co too low in energy beside many of their compounds, so one that has been made can seem unstable, most of all where that element is among its competing phases."], "values": {"unscreened_plasma_energy_of_free_electrons_eV": 4.73, "least_unscreened_plasma_energy_over_polarisations_eV": 4.57, "polarisation_of_plasmon_and_onset": "none, as they are those of the mean ε", "lowest_plasmon_eV": 15.44, "interband_onset_eV": null, "reflectance_percent": {"450 nm": 66, "550 nm": 56, "633 nm": 51, "650 nm": 50}, "permittivity_at_633_nm": {"ε1": 23, "ε2": 21}, "interband_ε2": {"0.5 eV": 45, "0.75 eV": 23, "1 eV": 13, "1.25 eV": 12, "1.5 eV": 11, "2 eV": 22, "3 eV": 31, "5 eV": 6.0}, "colour_CIELAB": {"L*": 80, "a*": -2, "b*": -8, "C*": 8}, "sunlight_absorbed_by_an_opaque_piece_percent": 44, "daylight_through_a_10_nm_film_percent": 12, "width_of_hyperbolic_range_eV": 0.0, "absorption_of_a_small_sphere_in_water_um2_per_um3": {"400 to 700 nm": 5.9, "700 to 1350 nm": 6.0}, "mean_interband_ε2_from_800_to_2500_nm": 19}, "structure": {"cell": {"a": 4.118, "b": 5.95, "c": 12.454}, "sites": [["Co", "2a", 0, 0, 0], ["Ga", "4i", 0, 0, 0.3325], ["Al", "4h", 0, 0.2788, 0.5], ["Al", "8l", 0, 0.2342, 0.153]], "relaxed_in": "r²SCAN", "starting_structure": "a calculated one from the Alexandria database"}, "ground_state": {"method": "r²SCAN", "program": "dft", "energy_above_hull_meV_per_atom": 16, "magnetic_order": "none"}, "notes_on_the_results": {"notes": ["The free electrons' plasma energy is 4.73 eV (4.7 along a, 4.9 along b and 4.6 along c). The mean ε₁ first rises through zero at 1.13 eV, but with an ε₂ of 14 that is too damped to count as a plasmon. The lowest zero that is sharp, or has little loss, is the plasmon at 15.44 eV.", "Up to 8 eV, the mean ε₂ of the transitions between bands has a local peak of 46 at 2.6 eV. It is already over 1 at 0.3 eV, the lowest energy that is looked at, so no onset is given. A clear window, in which it stays under 1 just above the plasmon, is looked for only where the plasmon lies under 5 eV.", "At 633 nm, depending on the polarisation, it reflects 49% along a, 53% along b and 52% along c, a contrast of 3 points by the unrounded values.", "Between 0.5 and 5 eV, a small sphere of it in water absorbs with its most prominent peak at 1.12 eV, where its cross-section for each volume is 8.4 μm² per μm³ and ε is −0.86 + 11i for the polarisation that absorbs most. By 5 eV that cross-section has risen further, to 47. The sphere's plasmon needs ε₁ near −3.5 and a small ε₂.", "From 2.65 eV to 2.72 eV, ε₁ is negative for one polarisation and positive for another. But to count as hyperbolic it has to be larger in size than ε₂ in both, and no such range is 0.05 eV wide. Within that stretch it comes nearest at 2.68 eV, where ε is 2.0 + 40i along a, −0.62 + 41i along b and −3.0 + 47i along c.", "The remaining notes are on the crystal's structure and ground state.", "The crystal's relaxation began in space group C2/m with 9 atoms in the primitive cell, and ended within 0.03 Å of the higher symmetry of space group Immm."]}, "run_times": {"this_property": ["r²SCAN single point with independent-particle optics (9 atoms, 384 k-points, 51 empty bands): 40 min on 4 vCPUs (AMD EPYC)."]}}